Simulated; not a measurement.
{"property": "capture of carriers at a defect's level", "host": "crystalline InGaZnO₄, with Ga and Zn ordered in rows", "formula": "InGaZnO4", "space_group": "P2/m", "defect": "N on a site of O", "symbol": "N_O", "level": "(+2/+1)", "lies_on": "site 1 of O's 4 kinds (2 Ga and 2 Zn at a mean 1.99 Å in the crystal)", "method": "Every value is calculated by DFT, and not measured, in our plane-wave PAW DFT code. Each is under its method's name: the screened hybrid HSE06; DD-r²SCAN, which is r²SCAN with a share of 1/ε∞ = 0.247 of unscreened exact exchange; the middle-range hybrid HISS; or plain r²SCAN, whose gap is too narrow. The cell has 168 sites, on r²SCAN's lattice, with one mean-value k-point and smooth cutoffs centred on 510 eV (HSE06 and HISS) and 540 eV (DD-r²SCAN and r²SCAN). Each charge's start came from a search of many sites, shapes and spins in r²SCAN and HSE06, on an earlier build. HSE06 relaxed those starts. To find two states that a downhill path joins, one charge's structure is then given the other charge and relaxed. Each method relaxed both states at those spins, and followed each along the line through the minima, with closed shells kept unpolarised. Lower electronic states were searched for at both minima's structures, and not at the other points. The points take a looser SCF tolerance than the default, which moved a test's energy by under 0.2 meV. Where the carrier leaves its orbital on the defect, the difference of the two curves is extended as a straight line. Levels have Kumagai and Oba's correction (Phys. Rev. B 89, 195205), and count from that method's own band edges. The ions beyond the cell are added, as a second vibration that a point charge displaces, to the relaxation energies, Huang–Rhys factors, light, barriers and cross-sections. Cross-sections follow Alkauskas, Yan and Van de Walle (Phys. Rev. B 90, 075202), on each method's anharmonic curves. All take HSE06's electron–phonon coupling with the bands within 26 meV of the edge, uncorrected for the cell's charge, and a point charge's Sommerfeld factor at HSE06's harmonic mean mass. That analysis is by our own code. There is no spin–orbit coupling, dispersion term, vibrational entropy or narrowing of the gap by vibrations.", "lab_check": {"result": "This kind missed most of the marks that were set before it was compared with measurements. Only its levels passed. The figures are HSE06's, mostly for Si, Ge and GaN, and no gate oxide or silicon nitride was checked.", "levels": "Passed in HSE06 and DD-r²SCAN, and missed in the other two. 55 of 57 were found, and missed by 0.13 eV on average (10% of the gap), and by up to 0.67. DD-r²SCAN's missed by 0.13, HISS's by 0.18 and r²SCAN's by 0.28. Differences within a host missed by 0.14 eV, which is 90% of their mean size, though those over 0.2 eV had the right sign in 93% of pairs. The only three in oxides (Ga₂O₃ and ZnO) were all about 0.4 eV too shallow (34 to 71% of their depth). HSE06's gaps of GaN and AlN are 8% too narrow, and the other hybrids' 5 to 16% too wide. Oxides' gaps may be further off.", "relaxation_energies": "Missed. 20 were too large by 0.17 eV on average (53% of the measured mean), as an offset and not a factor, and the other hybrids' were larger still. In GaN about 0.07 eV of that comes from how the measured ones are defined. Changes within a host were good to 28%, and those over 0.1 eV had the right sign in 96% of pairs. Ten phonon energies were 37% too low, largely as they leave out the ions beyond the cell.", "light": "Missed. All 16 energies were too low, by 0.45 eV on average (17%; DD-r²SCAN's missed by 12% and HISS's by 11%) and by up to 1.3 in ZnO, though changes over 0.2 eV within a host all had the right sign. Ten widths in GaN were within 11% on average, but their order was unreliable.", "cross_sections": "Missed badly. 30 of 44 got a value. The 16 that release under three times their relaxation energy were off by a median factor of 10, and by up to 10⁵. The other 14 were off by a median factor of about 6,000, and by up to 10¹⁰ or more, nearly all too low, as were all 7 at attractive centres.", "barriers": "Missed. The cross-sections' own had a value for only 11, which missed by 0.02 eV on average, or as much as their size. Of the 16 classical barriers on the curves, 8 were under 0.1 eV, and the rest were 0.12 to 2.3 eV. So a high barrier or a small cross-section here doesn't show that the real capture is slow."}, "known_error": "A random sample, of 69 levels of 25 defects, was repeated in HSE06 in a cell about twice as large, at one k-point. In gaps over 2 eV the levels moved by 0.3% of the gap on average, the relaxation energies by 1.5% of their mean and the barriers by 5% of theirs. In narrower gaps those were 1.3%, 7% and 27%, the last mostly in a few cases. Cross-sections typically moved under twofold, but at worst by over 10⁵ (in Ge). By the later, fuller set of those repeats, about one in nine distances between the minima, and one in seven Huang–Rhys factors, moved by 10% or more. Searching 26 crossings in all coordinates changed their barriers by about 20% of their mean, and lowered 5 by over 0.1 eV. In a small cell, VASP's HSE06 repeated 172 sums of the two relaxation energies to 0.3% of their mean in the wider gaps, and to 0.5% in the narrower. In one more it ended in another electronic state, and was 55% higher. A barrier that rests on an extended curve is rough. Searching 61 defects again, with three times the random moves, found a lower state at 7 of their 183 stable charges (4%).", "definitions": "Q is the mass-weighted distance along the straight line from the higher charge's minimum (x = 0) to the lower's (x = 1). A charge's relaxation energy is its energy at the other's structure above its own minimum. Its phonon energy is from the cell's curvature along Q about that minimum, and its Huang–Rhys factor counts the phonons in its relaxation. A barrier on the curves is the least classical energy at which the two states meet, with the carrier at its band's edge. Tunnelling or a crossing off the line can make a real activation energy far lower, and a repulsive centre's field adds to it. Marcus's is (released − λ)²/4λ, for the mean relaxation energy λ, where the two are within twofold. A capture is inverted if it releases more than the final charge's relaxation energy. Light's energies are vertical ones, between the level and that band's edge. They're given where they lie in the gap and both charges keep the carrier on the defect, and don't show that it glows. A width is at half height, for a Gaussian. It takes one vibration along the line for all those in the cell, and so is narrower than they would give wherever soft and stiff ones both take part. A cross-section is for direct capture by many phonons alone, into one final structure, and is the coefficient over √(3kT/m), with the density-of-states mass. It leaves out capture through excited or hydrogen-like states, other vibrations, Auger capture and light, so a real one can be far larger. The carrier is taken to be in its band, though many oxides trap holes by themselves. A host's atom between the sites, with an empty site beside it, has sometimes just swung aside by about 1 Å, with its bonds whole. A small v is a vacancy.", "notes_with_values_in_HSE06_unless_they_name_another_method": ["Some of these results are doubtful; see the notes after them."], "band_gap_eV": {"HSE06": 3.02, "DD-r²SCAN": 4.08, "HISS": 4.04, "r²SCAN": 1.79}, "level_above_valence_band_eV": {"HSE06": 3.09, "DD-r²SCAN": 3.7, "HISS": 3.82, "r²SCAN": 2.06}, "distance_between_the_minima_u½Å": {"HSE06": 3.65, "DD-r²SCAN": 3.79, "HISS": 3.88, "r²SCAN": 3.3}, "longest_move_of_an_atom_Å": {"HSE06": 0.19, "DD-r²SCAN": 0.2, "HISS": 0.21, "r²SCAN": 0.21}, "part_of_each_relaxation_energy_from_ions_beyond_the_cell_eV": 0.26, "states": [{"charge": 2, "net_spin_μB": 1, "structure_in_HSE06": "One N lies 0.58 Å from a 4-fold site of O, with 1 O at 1.36 Å, 1 Ga at 1.96 Å and 2 Zn at 2.03 to 2.22 Å. One O lies between the sites, with 1 N at 1.36 Å, 1 Zn at 1.99 Å and 1 In at 2.21 Å. A 4-fold site of O is empty, 2.60 Å from the N and 1.25 Å from the O. Those two atoms are 1.36 Å apart.", "relaxation_energy_eV": {"HSE06": 0.99, "DD-r²SCAN": 1.15, "HISS": 1.23, "r²SCAN": 0.79}, "phonon_energy_meV": {"HSE06": 21, "DD-r²SCAN": 23, "HISS": 23, "r²SCAN": 20}, "Huang_Rhys_factor": {"HSE06": 38.0, "DD-r²SCAN": 43.0, "HISS": 46.0, "r²SCAN": 29.0}}, {"charge": 1, "net_spin_μB": 2, "structure_in_HSE06": "One N lies 0.49 Å from a 4-fold site of O, with 1 O at 1.36 Å, 1 Ga at 1.93 Å and 1 Zn at 1.99 Å. One O lies between the sites, with 1 N at 1.36 Å, 1 Zn at 1.94 Å and 1 In at 2.23 Å. A 4-fold site of O is empty, 2.78 Å from the N and 1.43 Å from the O. Those two atoms are 1.36 Å apart.", "relaxation_is_a_rough_one_from_an_extended_curve_in": "HSE06, DD-r²SCAN, HISS and r²SCAN", "relaxation_energy_eV": {"HSE06": 0.83, "DD-r²SCAN": 0.87, "HISS": 0.94, "r²SCAN": 0.61}, "phonon_energy_meV": {"HSE06": 17, "DD-r²SCAN": 20, "HISS": 21, "r²SCAN": 13}, "Huang_Rhys_factor": {"HSE06": 37.0, "DD-r²SCAN": 33.0, "HISS": 36.0, "r²SCAN": 30.0}}], "electron_capture": {"reaction": "N_O(+2) + e⁻ → N_O(+1)", "centre": "attractive", "energy_released_eV": {"HSE06": -0.07, "DD-r²SCAN": 0.39, "HISS": 0.22, "r²SCAN": -0.27}, "barrier_rests_on_an_extended_curve_in": "HSE06, DD-r²SCAN, HISS and r²SCAN", "barrier_on_the_curves_eV": {"DD-r²SCAN": 0.07}, "Marcus's_barrier_eV": {"HSE06": 0.26, "DD-r²SCAN": 0.1, "HISS": 0.17, "r²SCAN": 0.33}, "absorbed_light_that_frees_the_carrier_eV": {"HSE06": 0.92, "DD-r²SCAN": 1.53, "HISS": 1.45, "r²SCAN": 0.52}, "no_cross_section": "No usable electron–phonon coupling was obtained."}, "hole_capture": {"reaction": "N_O(+1) + h⁺ → N_O(+2)", "centre": "repulsive", "energy_released_eV": {"HSE06": 3.09, "DD-r²SCAN": 3.7, "HISS": 3.82, "r²SCAN": 2.06}, "barrier_rests_on_an_extended_curve_in": "HSE06", "Marcus's_barrier_eV": {"HSE06": 1.31, "DD-r²SCAN": 1.79, "HISS": 1.72, "r²SCAN": 0.67}, "emitted_light_eV": {"HSE06": 2.1, "DD-r²SCAN": 2.55, "HISS": 2.59, "r²SCAN": 1.27}, "its_width_at_0_K_eV": {"HSE06": 0.46, "DD-r²SCAN": 0.47, "HISS": 0.49, "r²SCAN": 0.43}, "doubts_on_the_cross_section": "In HSE06 the capture releases over three times its relaxation energy, where one vibration gives far too little, and other routes usually take over.", "direct_multiphonon_cross_section_at_300_K_cm²": {"HSE06": "under 1e-24", "DD-r²SCAN": "under 1e-24", "HISS": "under 1e-24", "r²SCAN": 4.3e-24}, "in_HSE06": {"coupling_eV_per_u½Å": 0.0038, "coupling_taken_at": "N_O(+1)", "Sommerfeld_factor_at_300_K": 0.00055}}, "agreement_between_methods": {"the_level_lies": {"outside the gap": "HSE06 and r²SCAN", "in the gap's upper half": "DD-r²SCAN and HISS"}, "the_lower_barrier_on_the_curves_is": {"the electron's": "HSE06, DD-r²SCAN and HISS", "neither, within 0.05 eV or both too high": "r²SCAN"}, "the_electron's_capture_is": {"not inverted": "HSE06, DD-r²SCAN, HISS and r²SCAN"}, "the_hole's_capture_is": {"inverted": "HSE06, DD-r²SCAN, HISS and r²SCAN"}, "range_of_λ_among_the_hybrids_as_percent_of_its_mean": 18}, "atoms_in_HSE06": {"orbital_that_takes_the_carrier": "By Löwdin's projections at x = 0.75 and one k-point, which can make like atoms differ, it has 18% on In3 (mostly s), 16% on In2 (mostly s) and 7% on O3 (mostly p), and 13% on the half of the atoms that is furthest from the defect.", "bonds_and_near_distances_that_change_most_Å_from_+2_to_+1": ["In2–In3 3.59 → 3.34", "Zn1–N1 2.218 → 2.413", "O3–Ga2 2.050 → 1.957", "Zn4–O7 2.262 → 2.336", "Zn3–O8 2.287 → 2.358", "O3–In3 2.136 → 2.204", "O5–In3 2.142 → 2.202"], "columns": "atom | place at x = 0, in Å from the defect's middle | move to x = 1, in Å | moments at x = 0 and 1, in μB | Bader charges likewise", "nearest_atoms": ["N1 | 0.01 0.93 0.94 | -0.01 0.17 0.09 | 0.56 0.61 | -0.56 -0.54", "O1 | 0.06 0.02 -0.08 | -0.02 0.12 0.15 | 0.23 0.23 | -0.81 -0.83", "Ga1 | 1.68 1.95 1.09 | 0.03 0.05 0.02 | 0.02 0.03 | 1.94 1.94", "Zn1 | -0.07 -1.23 1.47 | 0.00 -0.07 -0.10 | 0.04 0.06 | 1.35 1.32", "Zn2 | -1.75 1.91 1.08 | -0.03 0.05 0.01 | 0.04 0.04 | 1.34 1.33", "In1 | -0.04 1.15 -1.99 | -0.01 -0.04 0.05 | 0.02 0.06 | 1.99 1.96", "In2 | 1.74 -1.94 -1.96 | -0.12 0.01 0.09 | 0.00 0.17 | 1.94 1.74", "In3 | -1.85 -1.96 -2.00 | 0.13 0.02 0.11 | 0.00 0.20 | 1.94 1.71", "O2 | 1.55 -0.01 -2.78 | 0.01 0.02 -0.01 | 0.00 0.04 | -1.29 -1.29", "O3 | -0.06 -2.74 -2.87 | 0.00 -0.14 -0.12 | 0.00 0.08 | -1.30 -1.32", "O4 | 1.71 2.05 -0.85 | 0.02 0.00 0.02 | 0.01 0.01 | -1.32 -1.33", "O5 | -1.64 -0.03 -2.90 | -0.02 0.03 -0.04 | 0.00 0.04 | -1.31 -1.32", "O6 | -1.74 1.98 -0.93 | -0.02 0.00 0.01 | 0.02 0.02 | -1.29 -1.30", "Ga2 | -0.06 -2.83 -4.92 | 0.00 -0.03 -0.03 | 0.00 0.01 | 1.99 1.99", "Zn3 | 3.28 -2.86 -4.88 | -0.02 0.01 0.04 | 0.00 0.00 | 1.36 1.36", "Zn4 | -3.41 -2.89 -4.93 | 0.02 0.02 0.06 | 0.00 0.00 | 1.36 1.36", "O7 | -3.45 -2.91 -7.20 | -0.01 0.01 -0.02 | 0.00 0.00 | -1.34 -1.34", "O8 | 3.16 -2.88 -7.16 | 0.01 0.00 -0.03 | 0.00 0.00 | -1.34 -1.34"]}, "curves_in_HSE06": {"columns": "x | Q in u½Å | the cell's energy in eV above its own minimum, of N_O(+2) | of N_O(+1). Brackets mark a point that the curve leaves out, as one charge's electrons are changing their state there or before it, and a dash one that wasn't obtained.", "points": ["-1.91 | -6.96 | 2.598 | (2.798)", "-1.40 | -5.09 | 1.398 | (1.628)", "-0.91 | -3.33 | 0.599 | (0.846)", "-0.44 | -1.60 | 0.139 | (0.383)", "0.00 | 0.00 | 0.000 | (0.185)", "0.25 | 0.91 | 0.045 | (0.132)", "0.50 | 1.83 | 0.182 | (0.079)", "0.75 | 2.74 | 0.409 | 0.025", "1.00 | 3.65 | 0.726 | 0.000", "1.62 | 5.93 | 1.906 | 0.230", "1.99 | 7.25 | 2.830 | 0.617", "2.44 | 8.92 | (4.204) | 1.406", "2.92 | 10.67 | (5.479) | 2.598"]}, "host_crystal": {"primitive_cell_Å": ["6.6346 0.0248 0.0275", "-1.6479 2.8543 0.0000", "1.6985 0.9806 8.6074"], "supercell_matrix": [[-2, -3, 1], [0, 3, -1], [-1, -3, -1]], "nearest_image_Å": 13.2, "means_over_directions_in_r²SCAN": {"optical_permittivity": 4.05, "static_permittivity": 11.9, "mean_longitudinal_optical_phonon_meV": 70}, "masses_of_one_band_and_valley_in_HSE06": {"electron": {"density_of_states": 0.25, "harmonic_mean": 0.25}, "hole": {"density_of_states": 2.1, "harmonic_mean": 1.7}}}, "notes_on_the_results": {"notes_with_values_in_HSE06_unless_they_name_another_method": ["N_O(+2) is never the lowest charge (a negative U), by at least 0.40 eV: +4 and 0 are equal at 1.07 eV from the valence band's edge, though their lowest states and its own aren't all on one kind of site.", "This N_O(+1) lies 1.81 eV above the lowest that was found at that charge, and so is metastable. The level between the two charges' lowest states is at 1.28 eV from the valence band's edge.", "N_O(+1) is never the lowest charge (a negative U), by at least 0.60 eV: +4 and 0 are equal at 1.07 eV from the valence band's edge, though their lowest states and its own aren't all on one kind of site.", "At its own structure N_O(+1) has a lower electronic state than the one whose values are given: by 0.04 eV in r²SCAN (net spin 1.3 μB).", "In HSE06 and r²SCAN the level lies outside the gap, so one of the two charges would give up its carrier to a band."]}, "run_times": ["HSE06 relaxation and search for lower electronic states in our DFT code, 3 runs (168 atoms): 30 to 59 s each on one H200.", "HSE06 relaxation and search for lower electronic states in our DFT code (168 atoms): 39 s on one H100.", "HSE06 in our DFT code: both charges' relaxations, the points of both curves, and the searches for lower electronic states (168 atoms): 269 s on one H200.", "HSE06 relaxation of the perfect supercell, and band edges in the primitive cell, in our DFT code (168 atoms): 20 s on one H200.", "HSE06 electron–phonon couplings with the band edges in our DFT code (168 atoms): 100 s on one H200.", "DD-r²SCAN in our DFT code: both charges' relaxations, the points of both curves, and the searches for lower electronic states (168 atoms): 372 s on one H200.", "DD-r²SCAN relaxation of the perfect supercell, and band edges in the primitive cell, in our DFT code (168 atoms): 27 s on one H200.", "HISS in our DFT code: both charges' relaxations, the points of both curves, and the searches for lower electronic states (168 atoms): 357 s on one H200.", "HISS relaxation of the perfect supercell, and band edges in the primitive cell, in our DFT code (168 atoms): 41 s on one H200.", "r²SCAN in our DFT code: both charges' relaxations, the points of both curves, and the searches for lower electronic states (168 atoms): 1,916 s on 32 vCPUs (Intel Xeon).", "r²SCAN relaxation of the perfect supercell, and band edges in the primitive cell, in our DFT code (168 atoms): 18 s on 32 vCPUs (AMD EPYC)."]}